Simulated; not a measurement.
{"formula": "YMgCuP2", "space_group": "P3m1", "property": "large polarons", "method": {"name": "r²SCAN, by Fröhlich's model and Feynman's solution of it, from the band masses, the Born charges and the vibrations at Γ", "program": "dft", "known_error": "In our tests on six simple semiconductors and halides, the electrons' coupling lay within 20% of the value that follows from measurements in five (listed by Devreese, arXiv:cond-mat/0004497) and was half of it in CuCl (whose measured phonon we took from memory), and holes, edges of d or f bands and compounds of Pb, Bi or Po weren't tested."}, "notes": ["Masses are in electron masses, at the polar phonons' energy from each band edge, and α is the Fröhlich coupling. The model leaves out short-range forces, which can trap a carrier whatever its α."], "caution": "Some of these results are doubtful; see the notes after them.", "values": {"electron_frohlich_coupling": 0.513, "electron_polaron_binding_meV": 18, "electron_polaron_mass_m_e": 0.51, "hole_frohlich_coupling": 0.421, "hole_polaron_binding_meV": 14, "hole_polaron_mass_m_e": 0.36, "mean_longitudinal_polar_phonon_meV": 34}, "structure": {"cell": {"a": 4.022, "c": 6.752}, "sites": [["Y", "1a", 0, 0, 0], ["Mg", "1b", "1/3", "2/3", 0.3996], ["Cu", "1c", "2/3", "1/3", 0.6759], ["P", "1b", "1/3", "2/3", 0.767], ["P", "1c", "2/3", "1/3", 0.2575]], "relaxed_in": "r²SCAN", "starting_structure": "a calculated one, made by putting other elements into a structure from the Materials Project or the Crystallography Open Database and relaxing it with the learned potential PET-OMat"}, "ground_state": {"method": "r²SCAN", "program": "dft", "energy_above_hull_meV_per_atom": 0, "magnetic_order": "none"}, "notes_on_the_results": {"notes": ["ε∞ is 12.09 and ε₀ is 20.8, and 1/ε∞ − 1/ε₀, as a mean over directions, is 0.0344. The longitudinal polar modes that screen most lie between 15 and 50 meV. One mean stands for them only roughly.", "Electrons, at L: the conductivity mass is 0.46, and α uses ⟨√m⟩² = 0.53. Summed over the polar modes, α is 0.51, and with a mean phonon of 34 meV the length √(ħ/2mω) is 14.4 Å. The polaron is bound by 17.7 meV, and its mass is 0.51. With the band's anisotropy, the coupling is taken to add to the polaron's mass as α = 0.61 would in a round band. By direction and band, the masses run from about 0.32 to 2.2 or more, so one mass stands for them only roughly.", "Holes, at Γ: the conductivity mass is 0.34, and α uses ⟨√m⟩² = 0.35, over 2 bands. Summed over the polar modes, α is 0.42, and with a mean phonon of 34 meV the length √(ħ/2mω) is 17.9 Å. The polaron is bound by 14.4 meV, and its mass is 0.36. By direction and band, the masses run from about 0.15 to 1.1 or more, so one mass stands for them only roughly.", "With so narrow a calculated gap, ε∞ and a light band's mass can be far off, and the polarons' values with them.", "The remaining notes are on the crystal's structure and ground state.", "In r²SCAN, a gap as narrow as this crystal's is often half the real one, or less."]}, "run_times": {"this_property": ["r²SCAN DFPT Γ-point phonons, permittivity and Born charges with their ground state (5 atoms, 288 k-points, 1,125-point k-mesh for the density and further k-points of its own for the field's response): 37 s on 16 vCPUs (AMD EPYC).", "r²SCAN single point with band energies, 2 runs (5 atoms, 288 k-points): 9 s (bands at 56 k-points) and 10 s (bands at 98 k-points) on 4 vCPUs (AMD EPYC).", "Together these used 11 vCPU-minutes."]}}